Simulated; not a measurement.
{"formula": "Cm2Br5", "space_group": "P2_1/m", "property": "refractive index and optical absorption", "method": {"name": "r²SCAN+rVV10 by independent particles, moved to HSE06's gap, without excitons, local fields, phonons or spin–orbit coupling", "program": "dft", "known_error": "We have no test on magnets, and in our tests on 54 other crystals with direct gaps over 1.2 eV, it missed the refractive index measured below the gap by 3% on average."}, "notes": ["The onsets share the error of HSE06's gap. We have no test on such magnets, and in our tests on four magnetic dioxides of actinides HSE06 missed the measured gap by 0.3 eV on average.", "The remaining notes are on the crystal's structure and ground state.", "Nearly all the compounds of Cm from which the hull is built are copies of like elements' compounds, so a missing competing phase is likelier than usual.", "A non-collinear magnetic order, of which none was calculated, may be lower.", "The ground state's band edges weren't searched for again with spin–orbit coupling, so its gap with that may be too wide. The ground state's two gaps alone don't show whether spin–orbit coupling has inverted the bands.", "With spin–orbit coupling a gap in r²SCAN+rVV10 is usually too narrow, unless the bands are inverted, so it needn't be nearer the real one than the gap without.", "r²SCAN+rVV10 can choose the wrong magnetic order, or give one to a crystal that really has none."], "caution": "Some of these results are doubtful; see the notes after them.", "structure": {"cell": {"a": 7.867, "b": 4.051, "c": 13.161, "beta": 89.96}, "sites": [["Cm", "2e", 0.0799, 0.25, 0.3409], ["Cm", "2e", 0.59, 0.25, 0.8415], ["Br", "2e", 0.145, 0.25, 0.1169], ["Br", "2e", 0.1596, 0.25, 0.7258], ["Br", "2e", 0.4545, 0.25, 0.3197], ["Br", "2e", 0.6444, 0.25, 0.0727], ["Br", "2e", 0.8084, 0.25, 0.5089]], "relaxed_in": "r²SCAN+rVV10", "starting_structure": "a guess, made by putting other elements into another crystal's structure, with its cell estimated from like compounds, by learned potentials and a fit to DFT's volumes"}, "values": {"refractive_index_at_long_wavelengths": 2.29, "electronic_permittivity": 5.24, "refractive_index_at_589_nm": 2.41, "refractive_index_at_589_nm_by_polarisation": {"at 34° from c": 2.19, "at 34° from a": 2.19, "along b": 2.85}, "birefringence_at_long_wavelengths": 0.249, "birefringence_at_589_nm": 0.654, "abbe_number": null, "onset_of_direct_absorption_at_1_per_μm_eV": 1.74, "onset_above_band_gap_eV": 0.58, "onset_of_direct_absorption_at_10_per_μm_eV": 2.3, "direct_absorption_at_589_nm_per_μm": 8.9, "efficiency_of_an_ideal_solar_cell_0.5_μm_thick_by_direct_absorption_percent": 21.6}, "ground_state": {"method": "r²SCAN+rVV10", "program": "dft", "energy_above_hull_meV_per_atom": 0, "magnetic_order": "antiferromagnetic"}, "notes_on_the_results": {"notes": ["Every transition is moved up by 0.79 eV, which makes the least direct gap 1.25 eV, as in HSE06. The band gap in HSE06 is 1.17 eV, and without phonons nothing is absorbed between the two.", "The transition across r²SCAN+rVV10's least direct gap is forbidden or nearly so: its Kane energy 2|p|²/m is under 0.01 eV. The first transition at that point whose mean Kane energy is 1 eV or more lies 1.39 eV higher.", "Direct absorption that is under 1 per μm, but can still matter in a thick piece, begins at the least direct gap of 1.25 eV.", "Some polarisation reaches 1 per μm at 1.42 eV, and at 1.88 eV all of them do, a spread of 0.46 eV. The first polarisation lies at 28° from c and the last along b, 90° apart. In between, the strongest absorption falls back to 1.0 per μm, at 1.68 eV.", "Up to 8 eV, the mean ε₂, smoothed by 0.1 eV, has peaks of 2.6 at 2.4 eV and 2.3 at 3.0 eV.", "Light of 589 nm lies above the direct gap, so the index there is the real part of a complex one, which we haven't tested and which can change fast with the wavelength. The mean index doesn't rise from 656 nm to 486, where it is 2.67 and 2.05, so it has no Abbe number.", "Sunlight (AM1.5G) offers 41.5 mA/cm² above the band gap of 1.17 eV, of which a film 500 nm thick on a mirror, with no reflection at its front, absorbs 27.1 by direct transitions. With only the radiative loss of a perfect absorber with that gap, a film's efficiency would be 21.6%. That is as uncertain as the absorption near the edge.", "The shift exceeds the gap that it corrects, so the strength of the absorption near the edge is uncertain. Where that absorption is strong, the index is uncertain too, even at long wavelengths. In a magnet one shift for all transitions is crude, and those within an ion's own shell, which colour many such crystals, are missing. Local fields would lower the index and the absorption most for light polarised perpendicular to its layers. In our tests on four layered semiconductors, that index less the one within the layers was 0.2 to 0.6 too high, so a large birefringence may be half the real one, and a small one many times too small or of the wrong sign. With Cm, spin–orbit coupling could lower the edge by anything from almost nothing to about 1.2 eV, and no value from this spectrum is corrected for that. If p, d or f levels of Cm form a band edge, spin–orbit coupling mixes them, which can brighten a weak or forbidden transition, though not one that parity forbids, and can shrink the spread between polarisations. r²SCAN+rVV10 misplaces the f levels of Cm, so the transitions from or to them are unreliable.", "The remaining notes are on the crystal's structure and ground state.", "In r²SCAN+rVV10, a gap as narrow as this crystal's is often half the real one, or less."]}, "run_times": {"this_property": ["HSE06 single point with band energies, 2 runs (28 atoms, 15 k-points, bands at 10 k-points, spin-polarised): 15 to 20 min each on 32 vCPUs (Intel Xeon).", "PBEsol+U single point (28 atoms, 6 k-points, spin-polarised): 32 s on 4 vCPUs (Intel Xeon).", "HSE06 single point (28 atoms, 15 k-points, spin-polarised): 6.2 min on 32 vCPUs (Intel Xeon).", "r²SCAN+rVV10 single point with independent-particle optics, 2 runs (28 atoms, 48 k-points, spin-polarised): 3.3 min (1 k-point for the optics, 132 empty bands) and 2.1 h (243 empty bands, k·p interpolation between the k-points) on 16 vCPUs (Intel Xeon).", "Together these used 57 vCPU-hours."]}}